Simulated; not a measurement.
{"formula": "Ca2Rh3IrAs4", "space_group": "P-4m2", "property": "plasma frequency and Fermi velocity", "method": {"name": "r²SCAN", "program": "The DFT code and BoltzTraP2 26.3.1", "known_error": "In our tests on 28 metals, its plasma frequencies missed the measured ones by 13% in the median and were mostly too high, most of all in the magnets Fe and FeSn, at 1.7 and 2.6 times the measured."}, "notes": ["BoltzTraP2 interpolated the bands from 288 irreducible k-points. The sums over the Fermi surface are at 300 K, without spin–orbit coupling. The plasma frequency is Drude's, unscreened. All electrons are taken to have one mean free path λ, which isn't calculated. Correlations that make electrons heavier are left out."], "values": {"plasma_frequency_eV": 3.72, "rms_fermi_velocity_1e5_m_per_s": 4.73, "resistivity_times_mean_free_path_1e-16_ohm_m2": 17.9, "lowest_plasma_frequency_eV": 1.38, "highest_plasma_frequency_eV": 4.45, "resistivity_times_mean_free_path_along_best_axis_1e-16_ohm_m2": 12.5, "resistivity_times_mean_free_path_along_worst_axis_1e-16_ohm_m2": 120}, "structure": {"cell": {"a": 4.209, "c": 10.078}, "sites": [["Ca", "2g", 0, 0.5, 0.2563], ["Rh", "1a", 0, 0, 0], ["Rh", "2g", 0, 0.5, 0.6243], ["Ir", "1b", 0.5, 0.5, 0], ["As", "1c", 0.5, 0.5, 0.5], ["As", "1d", 0, 0, 0.5], ["As", "2g", 0, 0.5, 0.8638]], "relaxed_in": "r²SCAN", "starting_structure": "a calculated one from the Alexandria database"}, "ground_state": {"method": "r²SCAN", "program": "dft", "energy_above_hull_meV_per_atom": 62, "magnetic_order": "none"}, "notes_on_the_results": {"notes": ["The plasma frequency is 4.45 eV in the ab plane and 1.38 along c, with a root mean square of 3.72. On their own k-mesh, these sums have 0.42 states per eV and atom at the Fermi level.", "The resistivity times λ is 12.5 × 10⁻¹⁶ Ω m² in the ab plane and 120 along c, with a harmonic mean of 17.9."]}, "run_times": {"this_property": ["r²SCAN single point with band energies (10 atoms, 256 k-points, bands at 50 k-points): 28 s on 4 vCPUs (AMD EPYC).", "r²SCAN single point with band energies, 4 runs (10 atoms, 256 k-points): from 14 s (bands at 126 k-points) to 33 s (bands at 320 k-points) on 16 vCPUs (AMD EPYC), summing to 1.7 min.", "BoltzTraP2, band interpolation and Boltzmann transport, 3 runs (10 atoms, 7 bands): from 7 s (50 irreducible k-points) to 7 s (288 irreducible k-points) on 4 vCPUs (AMD EPYC), summing to 21 s.", "Together these used 30 vCPU-minutes."]}}